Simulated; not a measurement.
{"formula": "In3AlN4", "space_group": "Cm", "property": "point defect", "of": {"defect": "Al vacancy"}, "method": {"name": "r²SCAN supercell at one k-point, searched from several starting structures in PBEsol, corrected for its size, and set against HSE06's band edges", "program": "VASP 6.6.1, with our DFT code for the band edges and the permittivity, and pydefect 0.10.1 for the correction", "known_error": "This sort of defect wasn't checked systematically, but donors' levels deeper than 0.1 eV were 0.4 eV from measured ones on average, and anion vacancies' 0.6 eV; formation energies were 0.5 eV off for Schottky and Frenkel pairs, nearly all in halides, and a like calculation of neutral oxygen vacancies was 0.8 eV off."}, "notes": ["Charges from +3 to −3 were calculated, in a supercell of 72 atoms whose images lie 10.3 Å apart. There, at one mean-value k-point, away from Γ, VASP relaxed 52 defect structures with PBEsol, and then, with r²SCAN, the best at each charge that the defect held. A relaxation stops, often at its first step in the second functional, once it is predicted to gain under 4 meV more in the first or 8 meV in the second, and that gain is counted. One that runs out of steps may have up to 50 meV left. The size correction (after Kumagai and Oba) uses a static permittivity of 11.2 to 12.2 by axis.", "At a charge of −1 or above, the vacancy's holes can bond the anions around it in many ways. So further starting structures brought those anions together, or moved one towards the empty site. The most promising new structures, if any, were also relaxed in r²SCAN, and count where it finds them clearly lower. A still lower one isn't ruled out."], "caution": "Some of these results are doubtful; see the notes after them.", "structure": {"cell": {"a": 12.596, "b": 3.421, "c": 5.952, "beta": 117.86}, "sites": [["In", "2a", 0, 0, 0], ["In", "2a", 0.2424, 0, 0.9055], ["In", "2a", 0.4867, 0, 0.4897], ["Al", "2a", 0.7442, 0, 0.4169], ["N", "2a", 0.1964, 0, 0.2227], ["N", "2a", 0.4326, 0, 0.0973], ["N", "2a", 0.6818, 0, 0.6555], ["N", "2a", 0.9157, 0, 0.5901]], "relaxed_in": "r²SCAN", "starting_structure": "an ordered model of a disordered alloy, made by putting other elements into a structure from the Materials Project or the Crystallography Open Database and relaxing it with the learned potential PET-OMat"}, "values": {"host_band_gap_eV": 1.41, "stable_charges": [3, 1, -1], "further_charges_may_be_stable": true, "transition_levels": [{"charges": "+3/+1", "above_valence_band_eV": 0.53, "below_conduction_band_eV": 0.88}, {"charges": "+1/-1", "above_valence_band_eV": 1.35, "below_conduction_band_eV": 0.06}], "formation_energy_with_fermi_level_at_valence_band_top_eV": {"+3": 2.19, "+2": 2.89, "+1": 3.25, "-1": 5.94, "-2": 8.15}, "formation_energy_with_fermi_level_in_mid_gap_eV": 3.95, "growth_for_these_energies": {"chemical_potentials_from_elements_at_0_K_eV": {"Al": -3.06}, "in_equilibrium_with": ["the phases into which the crystal would decompose, in its place", "elemental In", "solid AlN from the Materials Project", "solid InN from the Materials Project"]}}, "ground_state": {"method": "r²SCAN", "program": "our DFT code", "energy_above_hull_meV_per_atom": 69, "magnetic_order": "none"}, "notes_on_the_results": {"notes": ["Aligned by the mean electrostatic potential, HSE06's valence-band top lies 0.52 eV below r²SCAN's, and its conduction-band bottom 0.14 eV above r²SCAN's, whose gap is 0.75 eV with the supercell's settings. Unless it is said below, a deep level stays put while those edges move, so its depth changes by that edge's shift.", "The level (+3/+1) takes more than one electron at once (negative U), and there the charge +2 lies 0.17 eV higher. The level (+1/−1) takes more than one electron at once, but there the charge 0 lies 0.05 eV higher by a hydrogen-like estimate, so near that a negative U isn't shown.", "At a charge of −1, one N atom nearby moves 1.6 Å, into the empty site, and then has 1 N at 1.13 Å, while one other N atom moves 1.6 Å towards the site. At a charge of +1, one N atom nearby moves 2.1 Å, into the empty site, and then has 2 N at 1.29 to 1.45 Å, while one other N atom moves 2.0 Å towards the site, and 4 atoms have between them formed 3 N–N bonds of 1.29 to 1.45 Å. At a charge of +3, one N atom nearby moves 2.6 Å, into the empty site, and then has 2 N at 1.19 Å.", "By these energies the crystal can't form from N₂ at 1000 K and 1 bar (−1.03 eV for N), so, of the growths that its competing phases allow, the one that needs the least of that gas is taken, whether or not it is the best. These energies put the crystal 69 meV per atom above its competing phases of other formulas, so it is taken as level with them, which narrows the chemical potentials' range or fixes them.", "At a charge of +3 the defect can capture an electron from the conduction-band bottom, which frees 0.71 eV. Its luminescence isn't settled, since with the atoms held the charge of +2 didn't stay on the defect, so these numbers are only for information. The atoms then rearrange, by 10.7 amu^½ Å in mass-weighted distance, and give 0.82 eV to phonons, which is more than that, so it gives off no light. Of that relaxation, 0.09 eV is the correction for the cell's size, mostly for the ions' polarisation beyond it. The motion and its forces are only those within the cell. An atom moves by 1.5 Å or more, so that distance is too long if a like site lies nearer. By the forces that set off that motion, the phonons' mean energy is 14 meV, and so the Huang–Rhys factor is 58. The two states' parabolas cross 0.00 eV up, which is the classical barrier to capture without light. Any error in HSE06's gap passes into these energies. This capture is at the level (+3/+2), 0.70 eV above the valence-band top and 0.71 eV below the conduction-band bottom. That isn't among the levels above, since the state at a charge of +2 misses being stable by 0.17 eV where it comes nearest. In that state, with one unpaired electron and 60% of the atoms' spin on three In and four N, one N atom nearby moves 2.2 Å, into the empty site, and then has 2 N at 1.31 to 1.41 Å, while one other N atom moves 1.9 Å towards the site, and 4 atoms have between them formed 3 N–N bonds of 1.31 to 1.42 Å.", "With the Fermi level at the valence-band top, the formation energy is 9.97 eV at a charge of −3. By these runs that charge is never stable, and in a larger cell the defect may not keep it.", "No growth is in equilibrium with so unstable a crystal. Its own atoms' chemical potentials are on average 0.07 eV higher than those that are used, and one element's may be many times that, which would shift the formation energies, but not the levels.", "The level (+1/−1) lies so near the conduction-band bottom that the charge −1 may not be stable. Only the nearest neighbours are listed, so longer bonds may be left out.", "The remaining notes are on the crystal's structure and ground state.", "At its size, the gap in r²SCAN is typically 20 to 40% too narrow, by our tests, and can be under half the real one."]}, "run_times": {"this_property": ["Our DFT code, r²SCAN single point (8 atoms, 80 k-points): 5 s on 4 vCPUs (AMD EPYC).", "Our DFT code, HSE06 single point (8 atoms, 135 k-points): 39 s on 16 vCPUs (AMD EPYC).", "Our DFT code, r²SCAN single point with band energies (8 atoms, 225 k-points, bands at 4 k-points): 9 s on 4 vCPUs (AMD EPYC).", "Our DFT code, r²SCAN DFPT Γ-point phonons, permittivity and Born charges with their ground state (8 atoms, 384 k-points, further k-points of its own for the field's response): 61 s on 16 vCPUs (AMD EPYC).", "pydefect, finite-size charge corrections, 67 runs: 2 to 4 s each on 4 vCPUs, summing to 2.4 min.", "Its runs, timed or not, include those on the perfect crystal, and any on an element, but not those behind its hull of competing phases."]}}